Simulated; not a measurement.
{"material": "amorphous Ge₃₇Sn₁₃Te₂₉Se₂₁", "nominal_atomic_percent": {"Ge": 37.0, "Se": 21.0, "Sn": 13.0, "Te": 29.0}, "how_its_cells_were_made": "A learned potential (a NEP) cooled 6 melts of about 100 atoms (starting temperature 1200 K) at 0.7 to 2.1 K/ps, under 0.3 GPa, and another, PET-MAD, annealed them. VASP, in r²SCAN+rVV10 without spin, then relaxed each glass's atoms and volume at 0 K. The melts were cooled under a load, which was chosen to bring six trial glasses near their measured densities. So fast a quench leaves more disorder than a real glass has, and the composition may really crystallise or unmix.", "cell": "Number 2 of 6. One cell's values scatter about the glass's.", "atoms_in_the_cell": {"Ge": 37, "Se": 21, "Sn": 13, "Te": 29}, "structure": {"method": "A learned potential's quench, last relaxed in r²SCAN+rVV10 by our DFT code.", "cubic_cell_side_angstrom": 14.266, "positions_angstrom": {"Ge": [[1.68, 4.58, 6.79], [4.93, 2.26, 5.92], [0.77, 10.82, 2.69], [0.43, 12.62, 12.45], [2.09, 1.27, 8.31], [12.09, 1.59, 7.57], [11.77, 5.11, 6.39], [3.88, 13.83, 9.21], [10.2, 11.11, 9.28], [0.52, 5.2, 11.65], [12.58, 6.11, 4.13], [6.97, 7.6, 13.18], [8.9, 6.27, 12.4], [10.52, 3.49, 4.78], [11.62, 11.65, 4.77], [7.58, 13.79, 8.49], [5.04, 4.03, 7.92], [0.55, 10.79, 6.77], [1.28, 8.51, 13.6], [6.6, 9.42, 2.85], [6.08, 0.62, 12.21], [6.46, 0.13, 6.25], [2.44, 12.01, 1.15], [11.3, 3.0, 11.22], [14.14, 12.5, 10.01], [2.19, 13.91, 13.77], [13.96, 0.55, 8.98], [5.9, 11.18, 1.2], [2.21, 6.59, 10.16], [8.75, 9.38, 10.5], [0.84, 4.84, 1.38], [7.55, 12.95, 0.51], [10.02, 5.72, 2.13], [13.32, 1.56, 11.16], [5.99, 5.99, 9.89], [9.17, 1.96, 13.09], [1.87, 8.5, 6.51]], "Se": [[1.21, 8.68, 11.12], [4.0, 5.78, 6.46], [13.4, 3.29, 6.46], [10.45, 7.79, 11.36], [12.8, 9.4, 5.13], [5.13, 3.04, 3.63], [12.0, 4.07, 2.82], [2.31, 3.56, 9.04], [1.34, 1.22, 2.25], [8.1, 13.58, 12.5], [7.4, 9.84, 12.49], [9.58, 10.61, 7.01], [13.12, 12.4, 2.75], [8.54, 4.0, 3.35], [9.62, 7.3, 4.94], [4.49, 13.08, 6.8], [10.35, 2.58, 8.97], [13.0, 12.55, 6.72], [1.92, 11.85, 8.86], [5.06, 6.83, 12.0], [7.95, 4.7, 10.85]], "Sn": [[7.23, 0.82, 2.22], [9.1, 9.86, 3.97], [9.61, 5.54, 8.64], [11.08, 8.37, 7.09], [10.84, 10.62, 12.99], [13.07, 8.45, 2.54], [5.86, 10.58, 6.77], [3.43, 10.31, 10.68], [4.2, 6.02, 3.69], [3.74, 2.11, 1.43], [14.16, 14.14, 4.65], [7.27, 5.92, 4.83], [13.76, 2.43, 0.81]], "Te": [[1.11, 2.68, 12.42], [10.07, 12.38, 1.2], [7.71, 4.07, 6.95], [3.83, 9.93, 0.11], [3.24, 4.83, 0.43], [6.25, 1.52, 9.7], [12.48, 13.97, 12.84], [1.96, 11.96, 4.84], [10.05, 13.7, 9.48], [2.32, 1.71, 5.71], [4.35, 9.03, 4.12], [4.38, 12.98, 12.53], [1.07, 6.21, 3.68], [12.69, 10.27, 9.66], [0.42, 6.86, 8.07], [13.7, 10.53, 13.84], [7.5, 7.95, 8.66], [4.49, 12.95, 2.6], [12.65, 5.04, 10.22], [10.26, 4.63, 13.91], [10.6, 0.86, 5.47], [6.75, 7.11, 1.47], [13.75, 6.42, 13.87], [7.71, 12.99, 4.43], [3.93, 8.82, 8.19], [10.26, 9.2, 1.27], [6.58, 11.6, 9.49], [10.1, 1.12, 1.28], [6.54, 2.59, 13.92]]}}, "density": {"method": "The volume that VASP's r²SCAN+rVV10 gave after the learned potential's quench.", "known_error": "It was about 4% under the measured density in 32 chalcogenide glasses and films.", "g_per_cm3": 5.48}, "thermal_conductivity": {"method": "Calculated by the harmonic theory of Allen and Feldman, in r²SCAN+rVV10 without spin, by our plane-wave PAW DFT code. That relaxed the cell's atoms again at its volume, to 0.003 eV/Å, and found its force constants by perturbation theory, at 300 eV and Γ. They were interpolated to 4×4×4 wavevectors. The long-ranged forces of the Born charges are left out in this cell, where the filled and empty levels at that k-point, which may be a defect's, lie within 0.5 eV, and the levels there are smeared by 0.05 eV. A mode's diffusivity sums its couplings to the others by the heat flux, and we gave that sum's delta function a Gaussian's standard deviation of 0.34 meV, which is four spacings of the lower half of the modes. The modes have Bose–Einstein statistics, and the structure is frozen at every temperature. Anharmonicity, the long free paths of sound waves, any electrons' heat and a film's interfaces are left out.", "known_error": "It usually reads low, and it failed its check on changes. For about 35 chalcogenide glasses and films at room temperature, it gave a median of about 0.75 of the measured value, and 0.6 to 1.15 for eight in ten. Most bulk selenides read about 0.7, as did Ge₂Sb₂Te₅, the best-measured film, while one laboratory's films and two Te-rich glasses mostly read high. It followed the changes among bulk Ge–Ga–Se glasses, but among like tellurides it did worse than assuming none. Other temperatures are unchecked, and many such glasses soften or crystallise below 600 K.", "at_300_k_w_per_m_k": 0.173, "along_x_y_and_z_at_300_k_w_per_m_k": [0.176, 0.169, 0.175], "by_temperature_w_per_m_k": {"100 K": 0.16, "150 K": 0.168, "200 K": 0.171, "250 K": 0.172, "300 K": 0.173, "400 K": 0.174, "500 K": 0.174, "600 K": 0.175}}, "notes_on_the_results": {"remarks": ["1 of the 6 melts showed Bragg peaks at first, and ended amorphous only when cooled again, faster."]}, "run_times": ["r²SCAN+rVV10 relaxation, perturbation theory and Allen–Feldman sums in our DFT code (100 atoms): 1,011 s on 16 vCPUs (AMD EPYC)."]}